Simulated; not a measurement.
{"formula": "SrNiOsP2", "space_group": "I-4m2", "property": "band gap", "method": {"name": "HSE06, without phonons or spin–orbit coupling", "program": "dft", "known_error": "In our tests HSE06 closed several narrow gaps, of up to 0.3 eV, and an optical one of 0.75 eV. A zero can also be false where the real crystal has a lower symmetry."}, "values": {"band_gap_eV": 0.0, "band_gap_with_spin_orbit_eV": null}, "structure": {"cell": {"a": 3.81, "c": 12.227}, "sites": [["Sr", "2a", 0, 0, 0], ["Ni", "2c", 0, 0.5, 0.25], ["Os", "2d", 0, 0.5, 0.75], ["P", "4e", 0, 0, 0.3554]], "relaxed_in": "r²SCAN", "starting_structure": "a calculated one from the Alexandria database"}, "ground_state": {"method": "r²SCAN", "program": "dft", "energy_above_hull_meV_per_atom": 19, "band_gap_eV": 0.0, "band_gap_with_spin_orbit_eV": 0.0, "magnetic_order": "none"}, "notes_on_the_results": {"notes": ["HSE06 with spin–orbit coupling wasn't run, since so plain a metal would have no gap with it either."]}, "run_times": {"this_property": ["HSE06 single point with band energies (5 atoms, 147 k-points, bands at 10 k-points): 20 s on 16 vCPUs (Intel Xeon)."]}}